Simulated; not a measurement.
{"formula": "NaNi2(SeO4)2(OH)·H2O", "space_group": "Cm", "property": "relaxed structure and formation energy", "method": {"name": "r²SCAN+U (U = 2.4 eV on Ni)", "program": "dft", "known_error": "On oxides and halides with a U in our tests, it missed measured formation enthalpies by 0.03 eV per atom and volumes by 1% on average. Its competing phases and elements may have used any of our builds. Put on one zero, their energies agreed within 0.13 meV per atom in nine of ten, but about one magnetic run in fifty ended in another state."}, "notes": ["A learned potential took the relaxation's first steps, and DFT finished it. No distortion of lower symmetry was looked for, except any that an order of spins or orbitals brings, so the crystal may be unstable against one.", "The hull is built from a list of measured and predicted phases of these elements, in the same method. Most of those were relaxed by a learned potential and then loosely by DFT, which in a few left the potential's cell as it was.", "The energies of the metals with a U, and of O₂, F₂ and Cl₂, each have a shift that is fitted to measured formation enthalpies.", "A label such as H1 counts that element's sites, in the structure's order.", "The formation energy is relative to bcc Na, Ni's fitted energy, H₂ molecules, trigonal Se and O₂'s fitted energy.", "Our list of phases has no other structure of this formula, so none was compared.", "The relaxed crystal is itself among the listed phases, one from the Materials Project.", "Its gap is called direct or indirect in the zone of the magnetic cell, which is twice as large as the crystal's primitive cell and folds its bands.", "In our tests on oxides of divalent Mn or Ni, the gap in r²SCAN with a U was mostly too narrow, by up to 1.8 eV.", "r²SCAN+U can choose the wrong magnetic order, or give one to a crystal that really has none."], "values": {"formation_energy_eV_per_atom": -1.187, "energy_above_hull_meV_per_atom": 0, "band_gap_eV": 3.48, "gap_is_direct": true, "least_direct_gap_eV": 3.48, "density_g_per_cm3": 4.05, "volume_Å3_per_atom": 10.51, "magnetic_order": "antiferromagnetic", "kind_of_order_is_decided_in_this_method": true, "net_moment_μB_per_formula_unit": 0.0, "dimensions_of_bonding": 3, "is_polar": true, "nearest_neighbours_Å": {"H–O": 0.97, "Se–O": 1.62, "Ni–O": 1.99, "Na–O": 2.4}, "neighbours": {"Na": "8 O (6 at 2.40 to 2.52 and 2 at 2.98 to 3.00 Å)", "Ni": "6 O at 1.99 to 2.11 Å [NiO₆ octahedron, angles 80 to 101°]", "H1 and H2": "1 O at 0.97 to 0.98 Å, facing 1 O at 1.79 to 1.83 Å (O–H···O 176°)", "H3": "2 O at 1.11 and 1.32 Å (179° apart)", "Se1 and Se2": "4 O at 1.62 to 1.69 Å [SeO₄ tetrahedron]", "O1": "2 H at 0.97 and 1.32 Å (110° apart) and 2 Ni at 1.99 Å (Ni–O–Ni 102°)", "O2 and O5": "1 Se at 1.62 Å and 1 Na at 2.40 to 2.41 Å", "O3 and O4": "1 Se at 1.68 to 1.69 Å, 2 Ni at 2.11 Å and 1 Na at 2.98 to 3.00 Å", "O6": "2 H at 0.98 and 1.11 Å (110° apart) and 2 Ni at 2.03 Å (Ni–O–Ni 102°)", "O7 and O8": "1 Se at 1.65 Å, 1 Ni at 2.08 Å (Se–O–Ni 122°) and 1 Na at 2.51 to 2.52 Å"}, "shortest_distances_of_other_pairs_Å": {"Ni–Ni": 3.1, "Na–Se": 3.33, "Na–Ni": 3.8}, "lowest_mixture_of_other_formulas": [{"formula": "NiSeO4·H2O", "space_group": "C2/c", "share_of_atoms": 0.75, "formation_energy_eV_per_atom": -1.056, "structure_is_from": "the Materials Project"}, {"formula": "Na2SeO4", "space_group": "Fddd", "share_of_atoms": 0.194, "formation_energy_eV_per_atom": -1.574, "structure_is_from": "the Materials Project"}, {"formula": "NiO", "space_group": "Fm-3m", "share_of_atoms": 0.056, "formation_energy_eV_per_atom": -1.234, "structure_is_from": "the Materials Project"}], "energy_above_that_mixture_meV_per_atom": -20}, "structure": {"cell": {"a": 8.864, "b": 6.255, "c": 7.509, "beta": 114.67}, "sites": [["Na", "2a", -0.0011, 0, -0.0007], ["Ni", "4b", 0.248, 0.248, 0.5013], ["H", "2a", 0.1837, 0, 0.7212], ["H", "2a", 0.8109, 0, 0.2739], ["H", "2a", 0.9849, 0, 0.4896], ["Se", "2a", 0.4129, 0, 0.2082], ["Se", "2a", 0.5852, 0, 0.7924], ["O", "2a", 0.1484, 0, 0.58], ["O", "2a", 0.2664, 0, 0.9889], ["O", "2a", 0.3189, 0, 0.3624], ["O", "2a", 0.6806, 0, 0.6397], ["O", "2a", 0.7316, 0, 0.0122], ["O", "2a", 0.8471, 0, 0.4161], ["O", "4b", 0.0295, 0.2835, 0.2497], ["O", "4b", 0.4689, 0.2167, 0.7506]], "relaxed_in": "r²SCAN+U (U = 2.4 eV on Ni)", "before_relaxation": {"source": "a calculated one from the Materials Project", "space_group": "Cm", "cell": {"a": 8.982, "b": 6.386, "c": 7.614, "beta": 115.01}, "sites": [["Na", "2a", 0, 0, 0], ["Ni", "4b", 0.2481, 0.2482, 0.5016], ["H", "2a", 0.1844, 0, 0.7189], ["H", "2a", 0.8083, 0, 0.275], ["H", "2a", 0.9852, 0, 0.4893], ["Se", "2a", 0.4122, 0, 0.2077], ["Se", "2a", 0.587, 0, 0.7935], ["O", "2a", 0.1483, 0, 0.5774], ["O", "2a", 0.265, 0, 0.9866], ["O", "2a", 0.3164, 0, 0.3609], ["O", "2a", 0.6846, 0, 0.6419], ["O", "2a", 0.7343, 0, 0.015], ["O", "2a", 0.8467, 0, 0.4175], ["O", "4b", 0.0295, 0.2843, 0.2501], ["O", "4b", 0.4702, 0.2161, 0.7504]]}}, "notes_on_the_results": {"notes": ["The lowest orders that were compared lie within 1 meV per magnetic atom of each other, so in this method the crystal would order only below about 10 K, if at all, unless other pairs of spins couple more strongly.", "Through its 8 O, Na shares edges with 4 Ni and 2 Se, and corners with 4 Se. Through its 6 O, Ni shares edges with 2 Na and 2 Ni, and corners with 4 Se. Through its 4 O, each Se shares an edge with 1 Na, and corners with 2 Na and 4 Ni.", "Occupations of the d shells' natural orbitals, out of 1 for each spin, with U = 2.4 eV on Ni: Ni, majority 1.00 × 3, 0.99 × 2 and minority 1.00 × 3, 0.15, 0.11."]}, "run_times": {"relaxation_and_ground_state": ["The learned potential PET-OMat, first guess at the structure, which DFT may not use (18 atoms): 12 s on 4 vCPUs (AMD EPYC).", "r²SCAN+U single point, 7 runs (18 atoms): from 16 s (60 k-points, spin-polarised) to 34 s (48 k-points, spin-polarised, light settings) on 4 vCPUs, summing to 2.8 min.", "r²SCAN+U single point, 10 runs (spin-polarised): from 6 s (36 atoms, 25 k-points, light settings) to 77 s (36 atoms, 150 k-points) on 16 vCPUs (AMD EPYC), summing to 2.5 min.", "r²SCAN+U relaxation, 4 runs (18 atoms, spin-polarised): from 18 s (245 k-points, 2 steps) to 48 s (300 k-points, 5 steps) on 16 vCPUs (AMD EPYC), summing to 1.8 min.", "r²SCAN+U single point with band energies, 2 runs (36 atoms, 150 k-points, spin-polarised): 91 s (bands at 8 k-points) and 1.8 min (bands at 113 k-points) on 16 vCPUs (AMD EPYC).", "Together these used 2.2 vCPU-hours."]}}